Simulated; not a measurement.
{"formula": "BaLa2In2Se7", "space_group": "Pbam", "property": "relaxed structure and ground state", "method": {"name": "vdW-DF2", "program": "VASP 6.6.1", "in_general": "The crystal is relaxed with density functional theory in VASP, a plane-wave PAW code, using vdW-DF2, a nonlocal van der Waals functional, with spin. DFT starts from a learned potential's guess (PET-MAD or PET-OMat) where that lies near the starting structure, and from the starting structure too where the guess goes far. A few collinear magnetic orders are tried wherever a moment survives, and the relaxation keeps the starting symmetry unless such an order lowers it. All this is at 0 K, for perfectly ordered crystals, without zero-point energy, spin–orbit coupling or a Hubbard U. VASP gives the energies, forces and stresses, and our own optimiser moves the atoms and the cell, with the stress corrected for the finite cutoff."}, "structure": {"cell": {"a": 12.647, "b": 13.524, "c": 4.329}, "sites": [["Ba", "2a", 0, 0, 0], ["La", "4g", 0.1154, 0.357, 0], ["In", "4h", 0.216, 0.6215, 0.5], ["Se", "2d", 0, 0.5, 0.5], ["Se", "4g", 0.1422, 0.7176, 0], ["Se", "4h", 0.0786, 0.1953, 0.5], ["Se", "4h", 0.2123, 0.9357, 0.5]], "relaxed_in": "vdW-DF2", "starting_structure": "a calculated one from the Open Quantum Materials Database", "before_relaxation": {"space_group": "Pbam", "cell": {"a": 12.231, "b": 13.044, "c": 4.237}, "sites": [["Ba", "2a", 0, 0, 0], ["La", "4g", 0.117, 0.3579, 0], ["In", "4h", 0.215, 0.6214, 0.5], ["Se", "2d", 0, 0.5, 0.5], ["Se", "4g", 0.1415, 0.7184, 0], ["Se", "4h", 0.0779, 0.1959, 0.5], ["Se", "4h", 0.2113, 0.9338, 0.5]]}}, "values": {"volume_Å3_per_atom": 30.85, "density_g_per_cm3": 5.37, "formation_energy_eV_per_atom": -1.485, "band_gap_eV": 0.6, "least_direct_gap_eV": 0.6, "magnetic_order": "none"}, "notes_on_the_results": {"notes": ["Relaxed BaLa₂In₂Se₇: space group Pbam, 24 atoms in the primitive cell, 30.85 Å³ per atom, 5.37 g/cm³", "Neighbours: Ba has 10 Se (8 at 3.56 and 2 at 4.22 Å). La has 8 Se at 3.11 to 3.60 Å. In has 5 Se (4 at 2.67 to 2.78 and 1 at 3.19 Å). Se1 has 2 In at 3.19 Å and 4 La at 3.25 Å. Se2 has 2 In at 2.69 Å (107° apart), 2 La at 3.41 and 3.60 Å and 1 Ba at 4.22 Å. Se3 and Se4 have 1 In at 2.67 to 2.78 Å, 2 La at 3.11 to 3.25 Å and 2 Ba at 3.56 Å.", "Formation energy: −1.485 eV per atom, from bcc Ba (space group Im-3m), double hcp La (space group P6_3/mmc), tetragonal In (space group I4/mmm) and trigonal Se (space group P3_121).", "Magnetism: no moments survive from a start with parallel spins.", "Band gap (vdW-DF2): 0.60 eV, direct, at Γ."]}, "run_times": {"this_calculation": ["The learned potential PET-MAD, first guess at the structure, which DFT may not use (24 atoms): 11 s on 4 vCPUs (AMD EPYC).", "VASP, vdW-DF2 single point, 2 runs (24 atoms): 4.3 min (6 k-points, spin-polarised, light settings) and 6.0 min (32 k-points) on 32 vCPUs (AMD EPYC).", "The learned potential PET-OMat, finite-difference Hessian to precondition DFT's relaxation (24 atoms): 11 s on 4 vCPUs (AMD EPYC).", "VASP, vdW-DF2 relaxation (24 atoms, 12 k-points, 5 steps): 24 min on 32 vCPUs (AMD EPYC).", "VASP, vdW-DF2 single point with band energies (24 atoms, 32 k-points, bands at 74 k-points): 23 min on 32 vCPUs (AMD EPYC).", "Together these used 31 vCPU-hours."]}}